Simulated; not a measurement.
{"formula": "LiLu2OsO6", "space_group": "P2_1/c", "property": "electric field gradients and quadrupole couplings", "method": {"name": "r²SCAN", "program": "dft", "known_error": "These runs use the DFT code's usual PAW data, as the ground state did."}, "notes": ["The gradients are for atoms at rest. Vzz is the tensor's principal value of largest size. A coupling is the size of eQVzz/h, for the isotope's tabulated quadrupole moment Q (Stone, IAEA, INDC(NDS)-0833, 2021). A site's number counts its element's sites in the structure's order.", "Spin–orbit coupling is left out, which can move the gradients at and beside Lu and Os. In our tests it moved some heavy elements' by next to nothing, and Bi's in Bi₂Se₃ by over half.", "We haven't compared a gradient at Os with measurement, so the known error doesn't cover it.", "The gradient at Os depends on how its open d shell is filled, which spin–orbit coupling, left out here, can change. In our tests on four salts of Fe with nearly degenerate d orbitals, the splittings were mostly 1.6 to 3 times too large.", "The remaining notes are on the crystal's structure and ground state.", "With spin–orbit coupling a gap in r²SCAN is usually too narrow, so it needn't be nearer the real one than the gap without.", "The magnetic orders were compared without spin–orbit coupling, which is strong on Os, and can change which is lowest.", "r²SCAN can choose the wrong magnetic order, or give one to a crystal that really has none."], "caution": "Some of these results are doubtful; see the notes after them.", "values": {"sites": {"Li": {"Vzz_1e21_V_per_m2": 0.063, "asymmetry": 0.48, "isotope": "7Li", "quadrupole_coupling_size_MHz": 0.061, "highest_NQR_line_MHz": 0.032}, "Lu": {"Vzz_1e21_V_per_m2": -21.3, "asymmetry": 0.81, "isotope": "175Lu", "quadrupole_coupling_size_MHz": 1794, "highest_NQR_line_MHz": 357}, "Os": {"Vzz_1e21_V_per_m2": 3.25, "asymmetry": 0.86, "isotope": "189Os", "quadrupole_coupling_size_MHz": 67.7, "highest_NQR_line_MHz": 37.7}, "O1": {"Vzz_1e21_V_per_m2": 4.73, "asymmetry": 0.65, "isotope": "17O", "quadrupole_coupling_size_MHz": 2.93, "highest_NQR_line_MHz": 0.82}, "O2": {"Vzz_1e21_V_per_m2": 5.9, "asymmetry": 0.67, "isotope": "17O", "quadrupole_coupling_size_MHz": 3.65, "highest_NQR_line_MHz": 1.02}, "O3": {"Vzz_1e21_V_per_m2": 5.61, "asymmetry": 0.38, "isotope": "17O", "quadrupole_coupling_size_MHz": 3.47, "highest_NQR_line_MHz": 1.01}}}, "structure": {"cell": {"a": 5.198, "b": 5.581, "c": 9.09, "beta": 123.21}, "sites": [["Li", "2a", 0, 0, 0], ["Lu", "4e", 0.2177, 0.0773, 0.7449], ["Os", "2d", 0.5, 0, 0.5], ["O", "4e", 0.135, 0.1845, 0.4416], ["O", "4e", 0.252, 0.7047, 0.4275], ["O", "4e", 0.3919, 0.0535, 0.2591]], "relaxed_in": "r²SCAN", "starting_structure": "a guess, made by putting other elements into another crystal's structure, and relaxing or resizing it with learned potentials"}, "ground_state": {"method": "r²SCAN", "program": "dft", "energy_above_hull_meV_per_atom": 0, "magnetic_order": "antiferromagnetic"}, "notes_on_the_results": {"notes": ["By Löwdin's projections in the DFT code, Os's d orbitals hold 5.74 electrons, and dxy + dx²−y² − (dxz + dyz)/2 − dz² is 0.00, with z along the axis of Vzz. These counts move charge from anions to cations, so they compare only between sites with like neighbours, and to about 0.03 electron. A positive imbalance makes Vzz more positive, but uneven p orbitals, which aren't counted, often outweigh it.", "The gradients are those of the magnetic state, whose order, uneven filling of the orbitals or slight distortion can give a site a gradient or an asymmetry that the structure's symmetry forbids. Where it makes a site's atoms differ, the largest is given. Vzz runs from −2.67 to +3.25 at Os. An NQR line leaves out the hyperfine field of that order, which would split it.", "Where the asymmetry is near 1, Vzz's sign and axis say little.", "The remaining notes are on the crystal's structure and ground state.", "The ground state's band edges weren't searched for again with spin–orbit coupling, so its gap with that may be too wide.", "Without a U, the gap in r²SCAN of a compound with moments on an open d shell can be several times too narrow."]}, "run_times": {"this_property": ["r²SCAN single point with electric field gradients (40 atoms, 96 k-points, spin-polarised): 3.7 min on 16 vCPUs (Intel Xeon).", "r²SCAN single point (40 atoms, 96 k-points, spin-polarised): 3.7 min on 16 vCPUs (Intel Xeon).", "Together these used 2.0 vCPU-hours."]}}